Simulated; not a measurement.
{"formula": "YCoP", "space_group": "P6_3/mmc", "property": "plasma frequency and Fermi velocity", "method": {"name": "r²SCAN", "program": "The DFT code and BoltzTraP2 26.3.1", "known_error": "In our tests on 28 metals, its plasma frequencies missed the measured ones by 13% in the median and were mostly too high, most of all in the magnets Fe and FeSn, at 1.7 and 2.6 times the measured."}, "notes": ["BoltzTraP2 interpolated the bands from 427 irreducible k-points. The sums over the Fermi surface are at 300 K, without spin–orbit coupling. The plasma frequency is Drude's, unscreened. All electrons are taken to have one mean free path λ, which isn't calculated. Correlations that make electrons heavier are left out.", "These are the figures of the magnetic order that is given, and can change much with that order.", "The remaining notes are on the crystal's structure and ground state.", "r²SCAN puts the magnetic metals Cr, Fe and Co too low in energy beside many of their compounds, so one that has been made can seem unstable, most of all where that element is among its competing phases.", "r²SCAN can give a metal moments that are too large, or that the real one lacks, and can choose the wrong order."], "values": {"plasma_frequency_eV": 4.32, "rms_fermi_velocity_1e5_m_per_s": 4.69, "resistivity_times_mean_free_path_1e-16_ohm_m2": 13.1, "lowest_plasma_frequency_eV": 1.82, "highest_plasma_frequency_eV": 5.13, "resistivity_times_mean_free_path_along_best_axis_1e-16_ohm_m2": 9.42, "resistivity_times_mean_free_path_along_worst_axis_1e-16_ohm_m2": 60.5}, "structure": {"cell": {"a": 3.79, "c": 8.136}, "sites": [["Y", "2a", 0, 0, 0], ["Co", "2c", "1/3", "2/3", 0.25], ["P", "2d", "1/3", "2/3", 0.75]], "relaxed_in": "r²SCAN", "starting_structure": "a calculated one from the Alexandria database"}, "ground_state": {"method": "r²SCAN", "program": "dft", "energy_above_hull_meV_per_atom": 165, "magnetic_order": "antiferromagnetic"}, "notes_on_the_results": {"notes": ["The plasma frequency is 5.13 eV in the ab plane and 1.82 along c, with a root mean square of 4.32. On their own k-mesh, these sums have 0.55 states per eV and atom at the Fermi level.", "The resistivity times λ is 9.42 × 10⁻¹⁶ Ω m² in the ab plane and 60.5 along c, with a harmonic mean of 13.1."]}, "run_times": {"this_property": ["r²SCAN single point with band energies (6 atoms, 1,014 k-points, bands at 76 k-points, spin-polarised): 25 s on 4 vCPUs (AMD EPYC).", "r²SCAN single point with band energies, 4 runs (6 atoms, 1,014 k-points, spin-polarised): from 13 s (bands at 165 k-points) to 26 s (bands at 427 k-points) on 16 vCPUs, summing to 71 s.", "BoltzTraP2, band interpolation and Boltzmann transport, 3 runs (6 atoms, 10 bands): from 7 s (76 irreducible k-points) to 9 s (427 irreducible k-points) on 4 vCPUs (AMD EPYC), summing to 25 s.", "Together these used 22 vCPU-minutes."]}}